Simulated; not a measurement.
{"formula": "NiPd4Pt2", "space_group": "Cmmm", "property": "plasma frequency and Fermi velocity", "method": {"name": "r²SCAN", "program": "The DFT code and BoltzTraP2 26.3.1", "known_error": "In our tests on 28 metals, its plasma frequencies missed the measured ones by 13% in the median and were mostly too high, most of all in the magnets Fe and FeSn, at 1.7 and 2.6 times the measured."}, "notes": ["BoltzTraP2 interpolated the bands from 364 irreducible k-points. The sums over the Fermi surface are at 300 K, without spin–orbit coupling. The plasma frequency is Drude's, unscreened. All electrons are taken to have one mean free path λ, which isn't calculated. Correlations that make electrons heavier are left out.", "These are the figures of the magnetic order that is given, and can change much with that order.", "The remaining notes are on the crystal's structure and ground state.", "r²SCAN can give a metal moments that are too large, or that the real one lacks, and can choose the wrong order."], "caution": "The crystal's structure or ground state is in some doubt; see the notes after the results.", "structure": {"cell": {"a": 2.726, "b": 27.605, "c": 2.725}, "sites": [["Ni", "2a", 0, 0, 0], ["Pd", "4i", 0, 0.1354, 0], ["Pd", "4j", 0, 0.4382, 0.5], ["Pt", "4j", 0, 0.2911, 0.5]], "relaxed_in": "r²SCAN", "starting_structure": "a calculated one from the Alexandria database"}, "values": {"plasma_frequency_eV": 5.78, "rms_fermi_velocity_1e5_m_per_s": 4.14, "resistivity_times_mean_free_path_1e-16_ohm_m2": 7.18, "lowest_plasma_frequency_eV": 4.13, "highest_plasma_frequency_eV": 6.57, "resistivity_times_mean_free_path_along_best_axis_1e-16_ohm_m2": 5.76, "resistivity_times_mean_free_path_along_worst_axis_1e-16_ohm_m2": 13.6, "spin_polarisation_of_current_percent": 4}, "ground_state": {"method": "r²SCAN", "program": "dft", "energy_above_hull_meV_per_atom": 75, "magnetic_order": "ferromagnetic", "kind_of_order_is_decided_in_this_method": false}, "notes_on_the_results": {"notes": ["The plasma frequency is 6.57 eV along c, 6.32 along a and 4.13 along b, with a root mean square of 5.78.", "The resistivity times λ is 5.76 × 10⁻¹⁶ Ω m² along c, 5.85 along a and 13.6 along b, with a harmonic mean of 7.18.", "The mean plasma frequency is 4.16 eV for the majority spin and 4.01 eV for the minority spin, which add in squares. In these sums the two spins have 0.44 and 0.64 states per eV and atom, with root-mean-square velocities of 4.67 and 3.74 × 10⁵ m/s. With one relaxation time, the current's spin polarisation is 4%, in favour of the majority spin.", "The remaining notes are on the crystal's structure and ground state.", "The magnetic order is undecided, since the lowest states are too close to rank with confidence."]}, "run_times": {"this_property": ["r²SCAN single point with band energies, 3 runs (7 atoms, 864 k-points, spin-polarised): from 23 s (bands at 160 k-points) to 31 s (bands at 320 k-points) on 16 vCPUs (AMD EPYC), summing to 85 s.", "BoltzTraP2, band interpolation and Boltzmann transport, 2 runs (7 atoms): 32 s (31 bands, 364 irreducible k-points) and 36 s (30 bands, 160 irreducible k-points) on 4 vCPUs (AMD EPYC).", "Together these used 27 vCPU-minutes."]}}